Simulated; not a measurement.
{"formula": "MnTcO4F", "space_group": "C2/m", "property": "band gap", "method": {"name": "HSE06, without phonons or spin–orbit coupling", "program": "dft", "known_error": "In our tests on 44 magnetic insulators of 3d metals, HSE06 missed the measured gap, mostly an edge of absorption, by 0.7 eV on average, and was usually too wide."}, "notes": ["Whether the gap is direct is judged in the zone of the magnetic cell, which is twice as large as the crystal's primitive cell and folds its bands.", "The remaining notes are on the crystal's structure and ground state.", "r²SCAN+U can choose the wrong magnetic order, or give one to a crystal that really has none."], "values": {"band_gap_eV": 2.24, "gap_type": "direct", "least_direct_gap_eV": 2.24, "sizes_of_the_largest_moments_within_atomic_spheres_μB": {"Mn": 4.09}}, "structure": {"cell": {"a": 8.792, "b": 7.122, "c": 8.083, "beta": 116.47}, "sites": [["Mn", "4i", 0.1683, 0, 0.1804], ["Tc", "4i", 0.3592, 0, 0.7007], ["O", "4i", 0.2166, 0, 0.47], ["O", "4i", 0.4376, 0, 0.2793], ["O", "8j", 0.1694, 0.3032, 0.1949], ["F", "4i", 0.0871, 0, 0.9033]], "relaxed_in": "r²SCAN+U (U = 1.7 eV on Mn)", "starting_structure": "a calculated one from the Alexandria database"}, "ground_state": {"method": "r²SCAN+U", "program": "dft", "energy_above_hull_meV_per_atom": 37, "band_gap_eV": 1.39, "magnetic_order": "antiferromagnetic"}, "run_times": {"this_property": ["HSE06 single point with band energies (28 atoms, 20 k-points, bands at 6 k-points, spin-polarised): 77 s on 16 vCPUs (Intel Xeon)."]}}